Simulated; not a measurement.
{"formula": "La3AuZn3", "space_group": "Imm2", "property": "plasma frequency and Fermi velocity", "method": {"name": "r²SCAN", "program": "The DFT code and BoltzTraP2 26.3.1", "known_error": "In our tests on 28 metals, its plasma frequencies missed the measured ones by 13% in the median and were mostly too high, most of all in the magnets Fe and FeSn, at 1.7 and 2.6 times the measured."}, "notes": ["BoltzTraP2 interpolated the bands from 1449 irreducible k-points. The sums over the Fermi surface are at 300 K, without spin–orbit coupling. The plasma frequency is Drude's, unscreened. All electrons are taken to have one mean free path λ, which isn't calculated. Correlations that make electrons heavier are left out."], "caution": "The crystal's structure or ground state is in some doubt; see the notes after the results.", "values": {"plasma_frequency_eV": 2.98, "rms_fermi_velocity_1e5_m_per_s": 3.02, "resistivity_times_mean_free_path_1e-16_ohm_m2": 18.6, "lowest_plasma_frequency_eV": 2.41, "highest_plasma_frequency_eV": 3.35, "resistivity_times_mean_free_path_along_best_axis_1e-16_ohm_m2": 14.5, "resistivity_times_mean_free_path_along_worst_axis_1e-16_ohm_m2": 28.6}, "structure": {"cell": {"a": 3.81, "b": 4.597, "c": 20.301}, "sites": [["La", "2a", 0, 0, 0], ["La", "2a", 0, 0, 0.3778], ["La", "2b", 0, 0.5, 0.1859], ["Au", "2b", 0, 0.5, 0.6239], ["Zn", "2a", 0, 0, 0.5495], ["Zn", "2a", 0, 0, 0.8228], ["Zn", "2b", 0, 0.5, 0.7553]], "relaxed_in": "r²SCAN", "starting_structure": "a calculated one from the Alexandria database"}, "ground_state": {"method": "r²SCAN", "program": "dft", "energy_above_hull_meV_per_atom": 50, "magnetic_order": "none", "kind_of_order_is_decided_in_this_method": false}, "notes_on_the_results": {"notes": ["The plasma frequency is 3.35 eV along b, 3.09 along a and 2.41 along c, with a root mean square of 2.98. On their own k-mesh, these sums have 0.94 states per eV and atom at the Fermi level.", "The resistivity times λ is 14.5 × 10⁻¹⁶ Ω m² along b, 17.5 along a and 28.6 along c, with a harmonic mean of 18.6.", "The remaining notes are on the crystal's structure and ground state.", "The magnetic order is undecided, since the lowest states are too close to rank with confidence."]}, "run_times": {"this_property": ["r²SCAN single point with band energies (7 atoms, 240 k-points, bands at 82 k-points): 28 s on 4 vCPUs (AMD EPYC).", "r²SCAN single point with band energies, 6 runs (7 atoms, 240 k-points): from 17 s (bands at 214 k-points) to 47 s (bands at 1,449 k-points) on 16 vCPUs (AMD EPYC), summing to 2.8 min.", "BoltzTraP2, band interpolation and Boltzmann transport, 4 runs (7 atoms): from 4 s (7 bands, 82 irreducible k-points) to 14 s (8 bands, 1,449 irreducible k-points) on 4 vCPUs (AMD EPYC), summing to 27 s.", "Together these used 49 vCPU-minutes."]}}